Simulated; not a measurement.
{"formula": "Tl3Au2Br7", "space_group": "I4/mmm", "property": "optical response and colour of a metal", "method": {"name": "r²SCAN+rVV10", "program": "dft", "known_error": "In our tests on 21 metals, its reflectance near 633 nm missed the measured one by 4 percentage points in the median, but by 19 to 28 in copper, TiN and AuAl₂, and in an earlier test by 38 in VN."}, "notes": ["The spectrum is that of independent particles, without local fields or spin–orbit coupling. The free electrons' damping isn't calculated, but taken as 0.1 eV. The transitions between bands are smeared by 0.1 eV, and their lifetimes, which would smooth peaks and dips, are left out.", "A reflectance is a flat surface's at normal incidence, and the colour is that of its mirror reflection in daylight. They and ε are means over polarisations. The film is free-standing and has that mean ε, and the sunlight is AM1.5G. The sphere is far smaller than the wavelength, and a value for a range is a mean over photon energy. The dip is the lowest clear local minimum from 390 to 750 nm, and its place is only rough.", "The lowest plasmon is taken as the first energy at which ε₁ rises through zero with an ε₂ under 2, or under 5 if that zero is sharp. The strongest peak of energy loss can lie far higher."], "caution": "Some of these results are doubtful; see the notes after them.", "structure": {"cell": {"a": 5.308, "c": 26.249}, "sites": [["Tl", "2a", 0, 0, 0], ["Tl", "4e", 0, 0, 0.1783], ["Au", "4e", 0, 0, 0.3998], ["Br", "2b", 0, 0, 0.5], ["Br", "4e", 0, 0, 0.299], ["Br", "8g", 0, 0.5, 0.0949]], "relaxed_in": "r²SCAN+rVV10", "starting_structure": "a calculated one from the Alexandria database"}, "values": {"unscreened_plasma_energy_of_free_electrons_eV": 2.89, "least_unscreened_plasma_energy_over_polarisations_eV": 0.17, "polarisation_of_plasmon_and_onset": "across c", "lowest_plasmon_eV": 1.6, "interband_onset_eV": null, "width_of_clear_window_above_plasmon_eV": 0.58, "reflectance_percent": {"450 nm": 14, "550 nm": 11, "633 nm": 19, "650 nm": 23}, "permittivity_at_633_nm": {"ε1": 1.1, "ε2": 0.92}, "dip_in_reflectance": {"wavelength_nm": 580, "reflectance_percent": 9}, "interband_ε2": {"0.5 eV": 6.2, "0.75 eV": 5.3, "1 eV": 7.3, "1.25 eV": 9.5, "1.5 eV": 5.8, "2 eV": 0.81, "3 eV": 1.7, "5 eV": 7.2}, "colour_CIELAB": {"L*": 40, "a*": 12, "b*": -6, "C*": 14}, "sunlight_absorbed_by_an_opaque_piece_percent": 62, "daylight_through_a_10_nm_film_percent": 86, "width_of_hyperbolic_range_eV": 0.74, "absorption_of_a_small_sphere_in_water_um2_per_um3": {"400 to 700 nm": 10, "700 to 1350 nm": 22}, "mean_interband_ε2_from_800_to_2500_nm": 7.1}, "ground_state": {"method": "r²SCAN+rVV10", "program": "dft", "energy_above_hull_meV_per_atom": 44, "magnetic_order": "none"}, "notes_on_the_results": {"notes": ["The free electrons' plasma energy is 2.89 eV (3.5 across c and 0.2 along c). The plasmon is given for light polarised across c, where the crystal conducts best. With the transitions between bands, the lowest plasmon lies at 1.60 eV, where that polarisation's ε₁ rises through zero and ε₂, with the free electrons' part, is 0.68. By axis, the lowest plasmons are: 1.60 eV across c and 2.05 eV along c.", "Up to 8 eV, the mean ε₂ of the transitions between bands has local peaks of 9.9 at 1.3 eV and 8.4 at 5.3 eV. For light polarised across c, the ε₂ of the transitions between bands is already over 1 at 0.3 eV, the lowest energy that is looked at, so no onset is given. But it falls under 1 higher up. Counting only energies below 5 eV, it stays there longest from 1.22 eV, and that stretch ends at 2.18 eV. It stays under 1 from the plasmon up to 2.18 eV, which is a clear window of 0.58 eV.", "At 633 nm, by axis, ε is 2.3 + 0.63i across c and −1.5 + 1.5i along c. Depending on the polarisation, it reflects 5% across c and 47% along c, a contrast of 42 points.", "Between 0.5 and 5 eV, a small sphere of it in water absorbs with its most prominent peak at 1.31 eV, where its cross-section for each volume is 74 μm² per μm³ and ε is −3.3 + 1.2i for the polarisation that absorbs most. The sphere's plasmon needs ε₁ near −3.5 and a small ε₂.", "From 0.3 eV, the lowest energy that is looked at, to 1.04 eV the crystal is hyperbolic: ε₁ is negative for one polarisation and positive for another, and in both larger in size than ε₂. The loss matters least at 0.74 eV, where ε is −20 + 7.0i across c and 24 + 8.0i along c. Its upper end is set by the positive ε₁, and just beyond it ε is 19 + 19i along c. The next widest such range is from 1.70 to 1.95 eV.", "Along the direction that has next to no free electrons, ε₁ is negative near 1.8 eV, just above a strong transition between bands. Local fields would move that resonance up, and its lifetime, which the smearing here gives no far tail, would weaken it. So a contrast, a colour or a hyperbolic range that rests on it is unreliable.", "The remaining notes are on the crystal's structure and ground state.", "In our runs, under 1% of the halogen-rich crystals that began from a measured structure were metals without moments. So the real crystal may distort, split its valences or take moments, and have a gap, though HSE06 seldom opened one in such a metal's own structure."]}, "run_times": {"this_property": ["r²SCAN+rVV10 single point with independent-particle optics (12 atoms, 243 k-points, 164 bands, k·p interpolation between the k-points): 65 s on 16 vCPUs (Intel Xeon)."]}}